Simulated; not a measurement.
{"formula": "Sr5RhAg", "space_group": "P2_1/m", "property": "relaxed structure and formation energy", "method": {"name": "r²SCAN", "program": "dft", "known_error": "On alloys and other crystals with few anions or none in our tests, it missed measured formation enthalpies by 0.05 eV per atom and volumes by 1.5% on average. Its competing phases and elements may have used any of our builds. Put on one zero, their energies agreed within 0.13 meV per atom in nine of ten, but about one magnetic run in fifty ended in another state."}, "notes": ["DFT took every step of the relaxation. No distortion of lower symmetry was looked for, except any that an order of spins or orbitals brings, so the crystal may be unstable against one.", "The hull is built from a list of measured and predicted phases of these elements, in the same method. Most of those were relaxed by a learned potential and then loosely by DFT, which in a few left the potential's cell as it was.", "In our tests the cohesive energies of 22 transition metals missed by 0.4 eV per atom on average, and a compound carries its elements' errors in proportion.", "The states at the Fermi level are averaged over about 0.1 eV.", "A label such as Sr1 counts that element's sites, in the structure's order.", "The formation energy is relative to fcc Sr (ferromagnetic in r²SCAN, unlike the real metal; the moments lower that metal by about 8 meV per Sr atom), fcc Rh and fcc Ag.", "Our list of phases has no other structure of this formula, so none was compared."], "structure": {"cell": {"a": 8.671, "b": 4.581, "c": 13.932, "beta": 92.38}, "sites": [["Sr", "2e", 0.065, 0.25, 0.1581], ["Sr", "2e", 0.3468, 0.25, 0.786], ["Sr", "2e", 0.3595, 0.25, 0.3607], ["Sr", "2e", 0.6633, 0.25, 0.976], ["Sr", "2e", 0.8495, 0.25, 0.429], ["Rh", "2e", 0.4458, 0.25, 0.152], ["Ag", "2e", 0.9422, 0.25, 0.6669]], "relaxed_in": "r²SCAN", "before_relaxation": {"source": "a calculated one from the Alexandria database", "space_group": "P2_1/m", "cell": {"a": 8.572, "b": 4.59, "c": 14.106, "beta": 92.81}, "sites": [["Sr", "2e", 0.0674, 0.25, 0.1595], ["Sr", "2e", 0.3493, 0.25, 0.7843], ["Sr", "2e", 0.3609, 0.25, 0.3648], ["Sr", "2e", 0.6669, 0.25, 0.9808], ["Sr", "2e", 0.8485, 0.25, 0.4288], ["Rh", "2e", 0.439, 0.25, 0.1522], ["Ag", "2e", 0.9401, 0.25, 0.6658]]}}, "values": {"formation_energy_eV_per_atom": -0.135, "energy_above_hull_meV_per_atom": 68, "cohesive_energy_eV_per_atom": 2.6, "band_gap_eV": 0.0, "states_at_fermi_level_per_eV_per_atom": 0.53, "unenhanced_sommerfeld_coefficient_mJ_per_K2_per_mol_of_atoms": 1.26, "density_g_per_cm3": 3.9, "volume_Å3_per_atom": 39.5, "magnetic_order": "none", "dimensions_of_bonding": 3, "is_polar": false, "nearest_neighbours_Å": {"Sr–Rh": 3.02, "Sr–Ag": 3.24}, "neighbours": {"Sr1": "1 Rh at 3.31 Å, 2 Ag at 3.35 Å and 7 Sr at 3.73 to 4.34 Å", "Sr2": "2 Rh at 3.02 Å (99° apart), 7 Sr at 3.73 to 4.09 Å and 1 Ag at 3.82 Å", "Sr3": "1 Rh at 3.03 Å, 2 Ag at 3.49 Å and 6 Sr at 3.73 to 4.32 Å", "Sr4": "3 Rh (2 at 3.03 and 1 at 3.16 Å) and 8 Sr at 3.72 to 4.22 Å", "Sr5": "3 Ag (2 at 3.24 and 1 at 3.38 Å) and 8 Sr at 3.94 to 4.32 Å", "Rh": "7 Sr at 3.02 to 3.31 Å", "Ag": "8 Sr at 3.24 to 3.82 Å"}, "lowest_mixture_of_other_formulas": [{"formula": "Sr6Rh", "space_group": "Pnma", "share_of_atoms": 0.5, "formation_energy_eV_per_atom": -0.149, "structure_is_from": "Alexandria"}, {"formula": "Sr5Rh2Ag", "space_group": "I4/mcm", "share_of_atoms": 0.286, "formation_energy_eV_per_atom": -0.232, "structure_is_by_analogy": true}, {"formula": "SrAg", "space_group": "Pnma", "share_of_atoms": 0.214, "formation_energy_eV_per_atom": -0.289, "structure_is_from": "the Materials Project"}], "energy_above_that_mixture_meV_per_atom": 68, "lower_form_from_a_second_start": {"space_group": "P2_1/m", "cell": {"a": 9.31, "b": 4.656, "c": 12.91, "beta": 90.07}, "sites": [["Sr", "2e", 0.0287, 0.25, 0.1408], ["Sr", "2e", 0.3115, 0.25, 0.7903], ["Sr", "2e", 0.3604, 0.25, 0.3446], ["Sr", "2e", 0.6467, 0.25, 0.94], ["Sr", "2e", 0.8573, 0.25, 0.4314], ["Rh", "2e", 0.5155, 0.25, 0.1558], ["Ag", "2e", 0.9397, 0.25, 0.6813]]}}, "notes_on_the_results": {"notes": ["Started from a learned potential's guess instead, DFT relaxes the crystal into another form, with space group P2_1/m and 39.97 Å³ per atom, which is 4 meV per atom lower.", "Neighbours in that form: Sr1 has 2 Ag at 3.28 Å (90° apart) and 6 Sr at 3.96 to 4.08 Å. Sr2 has 2 Rh at 2.91 Å (106° apart), 5 Sr (1 at 3.67, 2 at 4.01 and 2 at 4.03 Å) and 1 Ag at 3.73 Å. Sr3 has 1 Rh at 2.83 Å, 2 Ag at 3.65 Å and 7 Sr at 4.05 to 4.35 Å. Sr4 has 3 Rh at 3.04 Å and 5 Sr (1 at 3.67, 2 at 3.91 and 2 at 3.96 Å). Sr5 has 3 Ag (1 at 3.32 and 2 at 3.33 Å) and 7 Sr at 3.95 to 4.23 Å. Rh has 6 Sr (1 at 2.83, 2 at 2.91 and 3 at 3.04 Å) [octahedron, angles 76 to 106°]. Ag has 8 Sr at 3.28 to 3.73 Å.", "The other values and the later notes are of the crystal, and not of that form.", "No moments survive from a start with parallel spins."]}, "run_times": {"relaxation_and_ground_state": ["The learned potential PET-MAD, first guess at the structure, which DFT may not use (14 atoms): 11 s on 4 vCPUs (AMD EPYC).", "r²SCAN single point, 4 runs (14 atoms): from 22 s (60 k-points, light settings) to 2.4 min (24 k-points, spin-polarised) on 4 vCPUs (AMD EPYC), summing to 4.1 min.", "r²SCAN single point, 2 runs (14 atoms, 60 k-points, spin-polarised, light settings): 21 to 27 s each on 16 vCPUs (AMD EPYC).", "r²SCAN relaxation, 5 runs (14 atoms): from 12 s (30 k-points, 4 steps) to 31 s (72 k-points, 6 steps) on 16 vCPUs (AMD EPYC), summing to 1.9 min.", "r²SCAN single point with band energies (14 atoms, 100 k-points, bands at 150 k-points): 28 s on 16 vCPUs (AMD EPYC).", "Together these used 68 vCPU-minutes."]}}